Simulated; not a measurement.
{"subject": "Diffusion of one Ti adatom at a B step (with a triangular microfacet) of Os(0001)", "series": ["Adatoms at a B step (with a triangular microfacet) of Os(0001), in which the adatom changes", "Ti adatoms at a B step (with a triangular microfacet) of metals' close-packed faces, in which the substrate's metal changes"], "substrate": "The cell has Os₁₀₈ and one adatom, in 8.19 × 19.40 Å at 90°, and is 24.8 Å high. It was cut from the hcp crystal (a = 2.731 Å in r²SCAN+rVV10, and r²SCAN+rVV10's c/a of 1.578), with close-packed rows along x, and its lowest 54 atoms are held. The slab is the vicinal (1 0 -1 8) face, whose straight steps have no kinks and lie only four or five rows apart. The clean slab was relaxed in each semilocal method, also from one random shake, which found nothing lower by over 0.02 eV. No other reconstruction was tried, whatever the real face does.", "method": {"r²SCAN+rVV10": "Plane-wave PAW in the DFT code, with a cutoff of 570 eV (the middle of a smooth one), 4 × 2 k-points shifted off Γ, Gaussian smearing of 0.15 eV extrapolated to zero, and a dipole correction. Spin is collinear, with a free moment. Each site and saddle is converged to 0.03 eV/Å on DFT's own forces, and each saddle's DFT curvature along its path is negative or nearly zero, unless a doubt says otherwise. Forces had an SCF tolerance of 1e-6 eV an atom, which is looser than the default. Each energy had the default, and the program's search for lower electronic states.", "PBEsol": "Converged in the same way at its own lattice constant (-0.1%), with a cutoff of 420 eV. Its points began at r²SCAN+rVV10's, and it had no search of its own for other sites or paths.", "RPBE": "Converged in the same way at its own lattice constant (+1.2%), with a cutoff of 420 eV. Its points began at r²SCAN+rVV10's, and it had no search of its own for other sites or paths.", "search": "The learned potential PET-MAD-S v1.6.0, corrected to this case's 35 r²SCAN+rVV10 points, proposed the structures. From 19 unlike places it found 6 sites and traced 5 paths between sites, and 1 exchange with one surface atom, of which DFT followed the lowest if it came within about 0.6 eV of the hops. Every energy here is DFT's, but which sites a saddle joins, and the stability of each point in other directions, rest on that corrected potential.", "left_out": "The energies have no zero-point or thermal part, and no spin–orbit coupling. The cell is neutral, and the surface has no defects but those named."}, "known_errors": ["Against 5 measured barriers along steps, r²SCAN+rVV10's median error is 35% (0.27 eV), and against 10 measured Ehrlich–Schwoebel barriers it is 0.15 eV (120% of their mean size), with 0.68 eV the worst. PBEsol's are 39% and 136%, and RPBE's 30% and 98%. Always guessing the median measured value would err by 18% and 0.05 eV (44%), so both miss our marks. It was noticed afterwards that one measured descent probably counts from a trap at the step's brink. Counted so, r²SCAN+rVV10's median error falls to 0.10 eV (85%), which still misses. Real steps have kinks, at which descent can be easier. On flat faces, mostly of metals, r²SCAN+rVV10's barriers have a median error of 26% against 87 measurements, which misses our mark of 20%.", "Against 26 measured adsorption energies of metal atoms, nearly all on metals, r²SCAN+rVV10's median error is 26% (0.53 eV; always guessing the measured median gives 15%), and it binds too strongly in 21. That misses our mark of 10%.", "A harder search from other starts, begun on another potential, was made for 7 random cases of this sort (1 slower one had not ended, and may do worse). It changed none of 27 barriers by over 0.03 eV, and 1 more had a value in only one of the searches. Rearranged structures are only met by chance, and it met one over 0.1 eV below the usual search's lowest in none of those cases.", "In 4 random cases at steps, one more layer with a finer k-mesh and more vacuum changed barriers by a mean of 0.02 eV (4% of their mean size) and at most 0.05 eV, and adsorption energies by a mean of 0.01 eV (1% or less of their mean size) and at most 0.01 eV. It changed one case's Ehrlich–Schwoebel barriers by more, from +0.09 to -0.06 eV by a hop, and from -0.07 to -0.16 by exchange. Wider terraces weren't tried. "], "meanings": "An adsorption energy is from the clean slab and the free atom, and is negative where the atom binds. The terrace's hop runs along the step, between the first and second rows behind the edge's own. A barrier for descending counts from the lowest site at the brink, or from the terrace's if the brink has none. An Ehrlich–Schwoebel barrier is the descent's saddle less that of the terrace's hop. In an exchange the adatom takes the place of an atom of the edge, and pushes it out to the step's foot. Exchange on the terrace and along the foot isn't covered, though on some (100) faces it is the terrace's easier move.", "energies_eV": {"barrier for hopping on the terrace": {"r²SCAN+rVV10": 0.438, "PBEsol": 0.424, "RPBE": 0.397}, "barrier for hopping along the step's foot": {"r²SCAN+rVV10": 0.377, "PBEsol": 0.343, "RPBE": 0.338}, "barrier for descending by a hop": {"r²SCAN+rVV10": 0.899, "PBEsol": 0.834, "RPBE": 0.76}, "barrier for descending by exchange": {"r²SCAN+rVV10": 1.357, "PBEsol": 1.381, "RPBE": 1.27}, "adsorption energy at the step's foot": {"r²SCAN+rVV10": -6.415, "PBEsol": -7.26, "RPBE": -6.072}}, "agreement_between_methods": ["The barrier for hopping along the step's foot spans 0.039 eV among these 3 methods, or 11% of their mean size.", "The adsorption energy at the step's foot spans 1.188 eV among these 3 methods, or 18% of their mean size.", "Of descent by a hop and descent by exchange, descent by a hop is lower in r²SCAN+rVV10, PBEsol and RPBE.", "They agree on the sign of each energy that more than one of them gives."], "rates_per_second": {"about": "At 25, 100, 250 and 400 °C, for crossing one copy of that saddle from the site that its barrier counts from, by transition-state theory with no tunnelling or recrossing. Every method takes r²SCAN+rVV10's prefactors, which treat the adatom alone, on a held slab, as a quantum harmonic oscillator. The prefactors haven't been checked against measurements, and an error of 0.1 eV in a barrier changes a rate 49-fold at 25 °C and 5.6-fold at 400 °C.", "hopping on the terrace": {"prefactor": "3.6e12, 3.5e12, 3.5e12, 3.5e12 (from vibrations of 4.1, 4.2 and 9.6 THz at the site, and 4.9 and 9.4 THz across the saddle)", "r²SCAN+rVV10": "1.4e5, 4.3e6, 2.1e8, 1.9e9", "PBEsol": "2.4e5, 6.6e6, 2.9e8, 2.4e9", "RPBE": "6.9e5, 1.5e7, 5.3e8, 3.8e9", "fastest_over_slowest": "4.9, 3.6, 2.5, 2"}, "hopping along the step's foot": {"prefactor": "2.7e12, 2.7e12, 2.7e12, 2.7e12 (from vibrations of 3.2, 4.8 and 8.4 THz at the site, and 6.4 and 7.6 THz across the saddle)", "r²SCAN+rVV10": "1.1e6, 2.2e7, 6.2e8, 4.0e9", "PBEsol": "4.3e6, 6.2e7, 1.3e9, 7.2e9", "RPBE": "5.2e6, 7.3e7, 1.5e9, 7.8e9", "fastest_over_slowest": "4.6, 3.4, 2.4, 2"}, "descending by a hop": {"prefactor": "4.6e12, 4.6e12, 4.5e12, 4.5e12 (from vibrations of 3.9, 4.4 and 9.5 THz at the site, and 4.0 and 9.2 THz across the saddle)", "r²SCAN+rVV10": "2.9e-3, 3.3e0, 9.9e3, 8.4e5", "PBEsol": "3.7e-2, 2.5e1, 4.2e4, 2.6e6", "RPBE": "6.6e-1, 2.5e2, 2.2e5, 9.2e6", "fastest_over_slowest": "2.2e2, 75, 22, 11"}, "descending by exchange": {"prefactor": "3.6e12, 3.5e12, 3.5e12, 3.5e12 (assumed to be that for hopping on the terrace, so these rates may be tenfold off or more)", "r²SCAN+rVV10": "4.1e-11, 1.7e-6, 3.0e-1, 2.4e2", "PBEsol": "1.6e-11, 7.9e-7, 1.8e-1, 1.6e2", "RPBE": "1.2e-9, 2.5e-5, 2.1e0, 1.1e3", "fastest_over_slowest": "75, 32, 12, 6.8"}}, "sites_and_saddles_in_r²SCAN+rVV10": {"terrace site": {"nearest_neighbours_A": "2 Os at 2.43, 1 Os at 2.48", "distance_beyond_the_edge's_row_A": -3.85, "height_over_the_edge's_row_A": 1.89, "most_displaced_atom_of_the_slab": "Os, by 0.08 Å", "adatom's_Bader_charge_e": 1.21, "adatom's_Hirshfeld_moment_muB": 0.0, "change_in_the_work_function_eV": -0.65, "atoms_around_the_adatom_A": "Ti 0.00 0.00 0.00; Os -1.41 -0.37 -1.95; Os 1.41 -0.37 -1.95; Os 0.00 2.05 -1.41; Os 0.00 -2.63 -2.50; Os 2.75 2.00 -1.47; Os -2.75 2.00 -1.47; Os 0.00 0.91 -3.84"}, "saddle on the terrace": {"energy_over_the_terrace_site_eV": 0.438, "nearest_neighbours_A": "1 Os at 2.35, 1 Os at 2.39, 1 Os at 2.77", "distance_beyond_the_edge's_row_A": -3.3, "height_over_the_edge's_row_A": 1.91, "most_displaced_atom_of_the_slab": "Os, by 0.09 Å", "adatom's_Bader_charge_e": 1.2, "adatom's_Hirshfeld_moment_muB": 0.0, "change_in_the_work_function_eV": -0.68, "adatom's_rough_share_of_the_motion_along_the_path": 0.96, "atoms_around_the_adatom_A": "Ti 0.00 0.00 0.00; Os -0.46 -0.92 -2.11; Os 0.98 1.52 -1.56; Os -1.77 1.46 -1.54; Os 2.32 -0.88 -2.10; Os -0.41 3.67 -1.13; Os -3.17 -0.86 -2.13; Os 0.95 0.39 -3.99"}, "site at the brink": {"energy_over_the_terrace_site_eV": 0.235, "nearest_neighbours_A": "1 Os at 2.43, 2 Os at 2.44", "distance_beyond_the_edge's_row_A": -1.48, "height_over_the_edge's_row_A": 1.89, "most_displaced_atom_of_the_slab": "Os, by 0.10 Å", "adatom's_Bader_charge_e": 1.18, "adatom's_Hirshfeld_moment_muB": 0.0, "change_in_the_work_function_eV": -0.67, "atoms_around_the_adatom_A": "Ti 0.00 0.00 0.00; Os 0.00 1.92 -1.50; Os 1.43 -0.37 -1.95; Os -1.43 -0.37 -1.95; Os 2.74 1.87 -1.50; Os -2.75 1.87 -1.50; Os 0.00 -2.65 -2.50; Os 0.00 0.90 -3.83"}, "saddle of the descent by a hop": {"energy_over_the_terrace_site_eV": 1.134, "nearest_neighbours_A": "2 Os at 2.31", "distance_beyond_the_edge's_row_A": 0.73, "height_over_the_edge's_row_A": 1.73, "most_displaced_atom_of_the_slab": "Os, by 0.08 Å", "adatom's_Bader_charge_e": 1.06, "adatom's_Hirshfeld_moment_muB": 0.0, "change_in_the_work_function_eV": -0.75, "adatom's_rough_share_of_the_motion_along_the_path": 0.99, "atoms_around_the_adatom_A": "Ti 0.00 0.00 0.00; Os -1.42 -0.33 -1.79; Os 1.43 -0.33 -1.79; Os 0.00 -2.51 -2.31; Os 0.00 1.09 -3.59; Os -2.75 -2.54 -2.34; Os 2.75 -2.54 -2.34"}, "saddle of the descent by exchange": {"energy_over_the_terrace_site_eV": 1.592, "nearest_neighbours_A": "1 Os at 2.28, 1 Os at 2.51, 1 Os at 2.56", "distance_beyond_the_edge's_row_A": -0.6, "height_over_the_edge's_row_A": 1.24, "most_displaced_atom_of_the_slab": "Os, by 1.35 Å, with its neighbours 1 Ti at 2.28, 1 Os at 2.50 Å", "adatom's_Bader_charge_e": 1.28, "adatom's_Hirshfeld_moment_muB": -0.08, "cell's_moment_muB": 1.13, "change_in_the_work_function_eV": -0.42, "adatom's_rough_share_of_the_motion_along_the_path": 0.34, "atoms_around_the_adatom_A": "Ti 0.00 0.00 0.00; Os 0.25 2.15 -0.71; Os -1.38 -1.40 -1.55; Os 1.49 -1.38 -1.55; Os -2.70 0.88 -1.03; Os 2.75 0.92 -1.06; Os 0.06 -0.08 -3.40; Os -1.28 2.27 -2.81; Os 1.45 2.28 -2.90; Os 0.06 -3.63 -2.08"}, "site at the step's foot": {"nearest_neighbours_A": "1 Os at 2.45, 2 Os at 2.59, 2 Os at 2.77", "distance_beyond_the_edge's_row_A": 2.41, "height_over_the_edge's_row_A": -0.1, "most_displaced_atom_of_the_slab": "Os, by 0.07 Å", "adatom's_Bader_charge_e": 1.29, "adatom's_Hirshfeld_moment_muB": 0.0, "cell's_moment_muB": 0.17, "change_in_the_work_function_eV": -0.27, "atoms_around_the_adatom_A": "Ti 0.00 0.00 0.00; Os 0.00 -1.01 -2.23; Os 1.39 1.32 -1.74; Os -1.39 1.32 -1.74; Os 1.38 -2.37 -0.41; Os -1.38 -2.37 -0.41; Os 2.74 -0.96 -2.16; Os -2.74 -0.96 -2.16; Os 0.00 3.66 -1.27; Os 0.00 1.03 -3.99"}, "saddle along the step's foot": {"energy_over_the_terrace_site_eV": -0.205, "nearest_neighbours_A": "1 Os at 2.37, 1 Os at 2.38, 2 Os at 2.82", "distance_beyond_the_edge's_row_A": 2.34, "height_over_the_edge's_row_A": 0.05, "most_displaced_atom_of_the_slab": "Os, by 0.07 Å", "adatom's_Bader_charge_e": 1.29, "adatom's_Hirshfeld_moment_muB": 0.0, "change_in_the_work_function_eV": -0.35, "adatom's_rough_share_of_the_motion_along_the_path": 0.98, "atoms_around_the_adatom_A": "Ti 0.00 0.00 0.00; Os 0.00 1.45 -1.88; Os 0.00 -2.32 -0.52; Os 1.37 -0.87 -2.30; Os -1.37 -0.87 -2.30; Os 2.74 -2.27 -0.55; Os -2.74 -2.27 -0.55; Os 2.74 1.43 -1.90; Os -2.74 1.43 -1.90"}}, "clean_surface": {"work_function_eV": {"r²SCAN+rVV10": 5.12, "PBEsol": 5.12, "RPBE": 4.86}}, "free_atom": {"moment_muB": {"r²SCAN+rVV10": 4.0, "PBEsol": 4.0, "RPBE": 3.7}, "note": "Each is that method's lowest state, while the real atom has 2 unpaired electrons (by ASE's table)."}, "run_times": ["r²SCAN+rVV10 relaxation of a bulk metal in the DFT code (2 atoms): 18 s on 8 vCPUs (AMD EPYC).", "r²SCAN+rVV10 relaxation of a clean slab (108 atoms): 79 s on one H100.", "search for sites and paths on the learned potential PET-MAD-S v1.6.0 (109 atoms): 461 s on 8 vCPUs (AMD EPYC).", "r²SCAN+rVV10 single points that steer the search in the DFT code, 7 runs (109 atoms): 33 to 72 s each on one H100.", "search for sites and paths on the learned potential PET-MAD-S v1.6.0, corrected to the DFT points so far, 3 runs (109 atoms): 308 to 424 s each on 8 vCPUs (Intel Xeon).", "r²SCAN+rVV10 points that settle a minimum, and its search for lower states, in the DFT code, 3 runs (109 atoms): 114 to 140 s each on one H100.", "r²SCAN+rVV10 points that settle a saddle, and its search for lower states, in the DFT code, 4 runs (109 atoms): 189 to 214 s each on one H100.", "r²SCAN+rVV10 single point of a clean slab, with the search for lower states, in the DFT code (108 atoms): 69 s on one H100.", "r²SCAN+rVV10 states of a free atom in the DFT code (1 atoms): 54 s on 8 vCPUs (AMD EPYC).", "r²SCAN+rVV10 single points for the adatom's vibrations in the DFT code, 6 runs (109 atoms): 39 to 72 s each on one H100.", "PBEsol relaxation of a bulk metal in the DFT code (2 atoms): 9 s on 8 vCPUs (AMD EPYC).", "PBEsol relaxation of a clean slab, 2 runs (108 atoms): 11 to 28 s each on one H100.", "PBEsol single point of a clean slab, with the search for lower states, in the DFT code (108 atoms): 27 s on one H100.", "PBEsol states of a free atom in the DFT code (1 atoms): 24 s on 8 vCPUs (AMD EPYC).", "PBEsol points that settle a minimum, and its search for lower states, in the DFT code, 3 runs (109 atoms): 43 to 52 s each on one H100.", "PBEsol points that settle a saddle, and its search for lower states, in the DFT code, 4 runs (109 atoms): 48 to 96 s each on one H100.", "RPBE relaxation of a bulk metal in the DFT code (2 atoms): 9 s on 8 vCPUs (AMD EPYC).", "RPBE relaxation of a clean slab, 2 runs (108 atoms): 10 to 28 s each on one H100.", "RPBE single point of a clean slab, with the search for lower states, in the DFT code (108 atoms): 32 s on one H100.", "RPBE states of a free atom in the DFT code (1 atoms): 65 s on 8 vCPUs (AMD EPYC).", "RPBE points that settle a minimum, and its search for lower states, in the DFT code, 3 runs (109 atoms): 47 to 54 s each on one H100.", "RPBE points that settle a saddle, and its search for lower states, in the DFT code, 4 runs (109 atoms): 56 to 99 s each on one H100."]}